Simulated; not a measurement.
{"formula": "BaCa2MnCl8", "space_group": "P2/m", "property": "Bader charges", "method": {"name": "r²SCAN+U+rVV10 (U = 1.7 eV on Mn), with Bader's analysis of the density", "program": "our DFT code", "known_error": "In our tests on over 100 crystals, our DFT code's and VASP's mean charges of an element differed by 0.01 e in the median, and by about 0.3 e at most, in perchlorates, where our DFT code's match a calculation with all the electrons."}, "notes": ["A Bader charge is not an oxidation state: in a salt it's usually smaller, and in an alloy it also counts how the atoms share the space.", "Our own script averages the atoms' charges, and gives any maximum of the density on a bond between two like atoms of a non-metal or metalloid to those atoms.", "The remaining notes are on the crystal's structure and ground state.", "In our tests on five chlorides and bromides, the gap in r²SCAN with a U was up to 1.5 eV too narrow.", "r²SCAN+U+rVV10 can choose the wrong magnetic order, or give one to a crystal that really has none."], "caution": "The crystal's structure or ground state is in some doubt; see the notes after the results.", "values": {"mean_charges_e": {"Ba": 1.62, "Ca": 1.61, "Mn": 1.48, "Cl": -0.79}, "mean_basin_volumes_Å3": {"Ba": 26.9, "Ca": 13.5, "Mn": 11.6, "Cl": 33.4}}, "structure": {"cell": {"a": 6.24, "b": 8.432, "c": 6.401, "beta": 90.92}, "sites": [["Ba", "1a", 0, 0, 0], ["Ca", "2l", 0.5, 0.2647, 0.5], ["Mn", "1b", 0, 0.5, 0], ["Cl", "2m", 0.2686, 0, 0.6163], ["Cl", "2n", 0.2496, 0.5, 0.6692], ["Cl", "4o", 0.2424, 0.2886, 0.1539]], "relaxed_in": "r²SCAN+U+rVV10 (U = 1.7 eV on Mn)", "starting_structure": "a calculated one from the Alexandria database"}, "ground_state": {"method": "r²SCAN+U+rVV10", "program": "our DFT code", "energy_above_hull_meV_per_atom": 68, "magnetic_order": "ferromagnetic", "kind_of_order_is_decided_in_this_method": false}, "notes_on_the_results": {"notes": ["The remaining notes are on the crystal's structure and ground state.", "The magnetic order is undecided, since the lowest states are too close to rank with confidence.", "The gap depends on the order: in r²SCAN+U+rVV10 and on the same k-points, another state, with opposed spins and no net moment, has a gap that is 0.15 eV wider."]}, "run_times": {"this_property": ["Our DFT code, r²SCAN+U+rVV10 single point with Bader charges (12 atoms, 108 k-points, spin-polarised): 51 s on 16 vCPUs (Intel Xeon)."]}}